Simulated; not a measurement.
{"formula": "V2PtGe", "space_group": "P4/mmm", "property": "optical response and colour of a metal", "method": {"name": "r²SCAN", "program": "dft", "known_error": "In our tests on 21 metals, its reflectance near 633 nm missed the measured one by 4 percentage points in the median, but by 19 to 28 in copper, TiN and AuAl₂, and in an earlier test by 38 in VN."}, "notes": ["The spectrum is that of independent particles, without local fields or spin–orbit coupling. The free electrons' damping isn't calculated, but taken as 0.1 eV. The transitions between bands are smeared by 0.1 eV, and their lifetimes, which would smooth peaks and dips, are left out.", "A reflectance is a flat surface's at normal incidence, and the colour is that of its mirror reflection in daylight. They and ε are means over polarisations. The film is free-standing and has that mean ε, and the sunlight is AM1.5G. The sphere is far smaller than the wavelength, and a value for a range is a mean over photon energy.", "These are the figures of the magnetic order that is given, and can change much with that order. The plasma energy and colour can be far off if the moments are false.", "The lowest plasmon is taken as the first energy at which ε₁ rises through zero with an ε₂ under 2, or under 5 if that zero is sharp. The strongest peak of energy loss can lie far higher. Over 8 eV ε₁ often grazes zero, so the plasmon can be many eV wide, and another zero could have counted. Its energy hasn't been tested against measurement.", "The remaining notes are on the crystal's structure and ground state.", "r²SCAN can give a metal moments that are too large, or that the real one lacks, and can choose the wrong order."], "structure": {"cell": {"a": 3.743, "c": 4.088}, "sites": [["V", "2e", 0, 0.5, 0.5], ["Pt", "1a", 0, 0, 0], ["Ge", "1c", 0.5, 0.5, 0]], "relaxed_in": "r²SCAN", "starting_structure": "a calculated one from the Alexandria database"}, "values": {"unscreened_plasma_energy_of_free_electrons_eV": 4.32, "least_unscreened_plasma_energy_over_polarisations_eV": 2.9, "polarisation_of_plasmon_and_onset": "across c", "lowest_plasmon_eV": 18.31, "interband_onset_eV": null, "reflectance_percent": {"450 nm": 48, "550 nm": 51, "633 nm": 53, "650 nm": 53}, "permittivity_at_633_nm": {"ε1": 2.0, "ε2": 20}, "interband_ε2": {"0.5 eV": 45, "0.75 eV": 36, "1 eV": 39, "1.25 eV": 31, "1.5 eV": 25, "2 eV": 20, "3 eV": 15, "5 eV": 13}, "colour_CIELAB": {"L*": 77, "a*": -1, "b*": 3, "C*": 3}, "sunlight_absorbed_by_an_opaque_piece_percent": 44, "daylight_through_a_10_nm_film_percent": 23, "width_of_hyperbolic_range_eV": 0.0, "absorption_of_a_small_sphere_in_water_um2_per_um3": {"400 to 700 nm": 13, "700 to 1350 nm": 4.8}, "mean_interband_ε2_from_800_to_2500_nm": 34}, "ground_state": {"method": "r²SCAN", "program": "dft", "energy_above_hull_meV_per_atom": 34, "magnetic_order": "antiferromagnetic"}, "notes_on_the_results": {"notes": ["The free electrons' plasma energy is 4.32 eV (4.9 across c and 2.9 along c). The plasmon is given for light polarised across c, where the crystal conducts best. That polarisation's ε₁ first rises through zero at 1.43 eV, but with an ε₂ of 28 that is too damped to count as a plasmon. The lowest zero that is sharp, or has little loss, is the plasmon at 18.31 eV.", "For light polarised across c, the ε₂ of the transitions between bands is already over 1 at 0.3 eV, the lowest energy that is looked at, so no onset is given. A clear window, in which it stays under 1 just above the plasmon, is looked for only where the plasmon lies under 5 eV.", "At 633 nm, depending on the polarisation, it reflects 55% across c and 48% along c, a contrast of 7 points.", "The absorption of a small sphere of it in water has no strong, clear peak between 0.5 and 5 eV, but rises to 37 μm² per μm³ by 5 eV. The sphere's plasmon needs ε₁ near −3.5 and a small ε₂.", "From 3.91 eV to 6.14 eV, ε₁ is negative for one polarisation and positive for another, and that is the widest of several such stretches. But to count as hyperbolic it has to be larger in size than ε₂ in both, and no such range is 0.05 eV wide. Within that stretch it comes nearest at 5.28 eV, where ε is −3.7 + 13i across c and 3.0 + 10i along c."]}, "run_times": {"this_property": ["r²SCAN single point with independent-particle optics (4 atoms, 3,600 k-points, 1,800-point k-mesh for the optics, 64 bands, k·p interpolation between the k-points, spin-polarised): 32 s on 16 vCPUs (AMD EPYC)."]}}